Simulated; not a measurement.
{"formula": "Ba4Cu3Ge20", "space_group": "Pm-3n", "property": "surface energy and work function", "of": {"face": "(1 0 0)", "terminations": ["Ba3Cu2Ge4, with 2 Ge at 1.28 Å beneath it as cut", "2 Ge, with 6 Ge at 0.68 Å beneath it as cut"]}, "method": {"name": "r²SCAN on a slab", "program": "dft", "known_error": "In our r²SCAN tests, work functions were 0.2 eV too low on average and up to 0.7 (37 faces of 16 crystals), and five elements' mean surface energies within 21% of measurement; compounds' are untested."}, "notes": ["The surface stress is rough: in our test on one face of a metal, it went from 0.8 to 1.9 N/m with the mesh and the thickness.", "The cut breaks 24.5 Ba–Ge (3.39 to 3.98 Å), 5.3 Ge–Ge (2.51 to 2.56 Å), 3.5 Ba–Cu (3.78 Å) and 1.8 Cu–Ge (2.41 Å) bonds per nm², besides 1.8 Ba–Ge (4.13 Å) contacts, for the two new faces together.", "The slab's two sides differ, so its energy and stress are their means, and any pair of numbers is in the order of the terminations.", "The slab is bare and stoichiometric. A learned potential (PET-OMat) chose its cut and starting positions, from which r²SCAN relaxed it, with its middle held. A reconstruction may have been missed, and no other thickness was tried."], "structure": {"cell": {"a": 10.687}, "sites": [["Ba", "2a", 0, 0, 0], ["Ba", "6c", 0.25, 0, 0.5], ["Cu", "6d", 0.25, 0.5, 0], ["Ge", "16i", 0.1832, 0.1832, 0.1832], ["Ge", "24k", 0, 0.1197, 0.3163]], "relaxed_in": "r²SCAN", "starting_structure": "a measured one from the Crystallography Open Database", "slab": {"atoms": 54, "thickness_A": 10.7, "surface_cell": {"a": 10.69, "b": 10.69, "gamma": 90.0}}}, "values": {"mean_surface_energy_J_per_m2": 0.88, "work_function_eV": [3.34, 4.66], "mean_tensile_surface_stress_averaged_over_directions_N_per_m": -0.2, "outer_atoms_move_out_from_slab_middle_A": [{"Ba": {"least": -0.53, "greatest": -0.02}, "Cu": -0.16, "Ge": 0.04}, {"Ge": -0.55}]}, "ground_state": {"method": "r²SCAN", "program": "dft", "energy_above_hull_meV_per_atom": 0, "magnetic_order": "none"}, "notes_on_the_results": {"notes": ["Another cut of this face gives 0.94 J/m², as the mean of its two sides.", "The remaining notes are on the crystal's structure and ground state.", "The ground state's Fermi level lies about 0.1 eV below a gap of about 0.4 eV, with 2 holes between them for every 54 atoms."]}, "run_times": {"this_property": ["The learned potential PET-OMat, first guess at the structure, which DFT may not use (54 atoms): 12 s on 4 vCPUs (AMD EPYC).", "The learned potential PET-OMat, screening and relaxations of candidate slabs, 3 runs (at most 112 atoms): from 4.7 min (1 face) to 7.0 min (3 faces) on 16 vCPUs (AMD EPYC), summing to 17 min.", "r²SCAN relaxation in a fixed cell, 5 runs (cell with vacuum): from 2.1 min (54 atoms, 16 k-points, 7 steps) to 16 min (108 atoms, 12 k-points, 10 steps) on 16 vCPUs (Intel Xeon), summing to 40 min.", "r²SCAN single point, 9 runs: from 1.8 min (54 atoms, 252 k-points) to 8.6 min (108 atoms, 24 k-points, cell with vacuum) on 16 vCPUs (Intel Xeon), summing to 46 min.", "Together these used 27 vCPU-hours.", "These runs were for 5 cuts of its faces together."]}}